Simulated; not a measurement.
{"formula": "MnAgAu6", "space_group": "Amm2", "property": "magnetic ground state among collinear orders", "method": {"name": "r²SCAN", "program": "dft", "known_error": "On metals of V to Ni other than oxides and halides in our tests, it told rightly whether a magnet has a net moment or is an antiferromagnet in 82 of 96, made strong magnets' net moments 14% too large on average, and gave moments to 13 of 22 that have no magnetic order. Its competing phases and elements may have used any of our builds. Put on one zero, their energies agreed within 0.13 meV per atom in nine of ten, but about one magnetic run in fifty ended in another state."}, "notes": ["The moments are spins alone, and a site's is that within a sphere whose radius is about 0.4 of its atom's shortest bond.", "The values with spin–orbit coupling rest on a further run, with no atom moved and the spins started along c. All the others leave it out.", "Plain r²SCAN's moments in the antiferromagnetic metals that we tested were about right where the measured ones are large, but 1 to 2 μB too high where those are about 2 μB or less. Plain r²SCAN also gives moments, small or large, to many metals that have no magnetic order."], "caution": "Some of these results are doubtful; see the notes after them.", "values": {"magnetic_order": "antiferromagnetic", "kind_of_order_is_decided_in_this_method": true, "net_moment_μB_per_formula_unit": 0.0, "site_moments_μB": {"Mn": [4.4, -4.4]}, "with_spin_orbit": {"sizes_of_spin_moments_μB": {"Mn": 4.39}}, "without_it_on_the_same_k_points": {"sizes_of_spin_moments_μB": {"Mn": 4.4}}, "list_of_orders": [{"order": "the ground state's order (spins opposed in none of the Mn–Mn pairs at 4.75 Å and all at 5.78 Å)", "energy_meV_per_magnetic_atom": -32}, {"order": "spins opposed in none of the Mn–Mn pairs at 4.75 Å and half at 5.78 Å", "energy_meV_per_magnetic_atom": -20}, {"order": "spins opposed in all of the Mn–Mn pairs at 4.75 Å and half at 5.78 Å", "energy_meV_per_magnetic_atom": -6.7}, {"order": "spins opposed in all of the Mn–Mn pairs at 4.75 Å and all at 5.78 Å", "energy_meV_per_magnetic_atom": -2.2}, {"order": "parallel spins", "energy_meV_per_magnetic_atom": 0}]}, "structure": {"cell": {"a": 4.748, "b": 5.866, "c": 9.952}, "sites": [["Mn", "2a", 0, 0, 0], ["Ag", "2a", 0, 0, 0.5003], ["Au", "2b", 0.5, 0, 0.1658], ["Au", "2b", 0.5, 0, 0.6674], ["Au", "4d", 0, 0.2502, 0.7509], ["Au", "4e", 0.5, 0.2472, 0.9194]], "relaxed_in": "r²SCAN", "starting_structure": "a calculated one from the Alexandria database"}, "ground_state": {"method": "r²SCAN", "program": "dft", "energy_above_hull_meV_per_atom": 59}, "notes_on_the_results": {"notes": ["By their coarse meshes of k-points, the list's energies can be several meV off.", "Spins are parallel out to 4.75 Å, and opposed in all of the Mn–Mn pairs at 5.78 Å and in none at 5.87 Å. The spins form alternating (001) layers, 5.0 Å apart.", "This is the lowest state found from six collinear starts. The list's distances and energies, per Mn, are from rougher runs with fewer k-points, on the structure relaxed from parallel spins. With the full k-points, and relaxed only where that promised a gain, this state lies 30 meV per Mn below parallel spins. Relaxing this order promised next to no gain, so its structure is the one to which the parallel start relaxed. The list leaves out further states, from +35 up."]}}